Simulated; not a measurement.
{"formula": "KAu2SbS4", "space_group": "I222", "property": "band gap", "method": {"name": "HSE06, without phonons or spin–orbit coupling, but for the values that name the coupling", "program": "dft", "known_error": "In our tests on 150 semiconductors to which it gave 1 to 4 eV, HSE06 missed the measured gap by 0.3 eV on average, and was up to about 1 eV too narrow in ionic ones."}, "notes": ["The change that spin–orbit coupling makes to the gap is from HSE06 made self-consistent with it.", "Coordinates of k are in the reciprocal axes of the conventional cell."], "values": {"band_gap_eV": 1.69, "gap_type": "indirect", "valence_top_at": "zone-boundary point k = (0, 0, 1)", "conduction_bottom_at": "Γ", "least_direct_gap_eV": 1.74, "least_direct_gap_at": "zone-boundary point k = (0, 0, 1)", "band_gap_with_spin_orbit_eV": 1.65, "least_direct_gap_with_spin_orbit_eV": 1.7}, "structure": {"cell": {"a": 6.398, "b": 8.044, "c": 8.287}, "sites": [["K", "2a", 0, 0, 0], ["Au", "4j", 0, 0.5, 0.1799], ["Sb", "2c", 0, 0, 0.5], ["S", "8k", 0.2091, 0.1712, 0.3297]], "relaxed_in": "r²SCAN+rVV10", "starting_structure": "a calculated one from the Alexandria database"}, "ground_state": {"method": "r²SCAN+rVV10", "program": "dft", "energy_above_hull_meV_per_atom": 68, "band_gap_eV": 1.13, "band_gap_with_spin_orbit_eV": 1.09, "magnetic_order": "none"}, "run_times": {"this_property": ["HSE06 single point with band energies, 2 runs (8 atoms): 10 s (3×3×3 k-mesh, bands at 1 k-point) and 62 s (5×5×5 k-mesh, bands at 6 k-points) on 16 vCPUs (Intel Xeon).", "HSE06+SOC single point with band energies (8 atoms, 3×3×3 k-mesh, bands at 1 k-point): 59 s on 16 vCPUs (Intel Xeon).", "Together these used 35 vCPU-minutes."]}}